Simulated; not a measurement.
{"formula": "NbNi9Sn2", "space_group": "P4/mmm", "property": "Mössbauer parameters", "of": {"nucleus": "119Sn"}, "method": {"name": "r²SCAN", "program": "dft", "known_error": "In our tests its isomer shifts missed 27 measured ones by 0.12 mm/s on average, and its splittings were typically a quarter off, and too large for tin(II)."}, "notes": ["The parameters are for atoms at rest. Velocities are for the γ ray of 23.87 keV. The splitting has the sign of eQVzz, for the excited level's tabulated quadrupole moment Q of −132 mb (Stone, IAEA, INDC(NDS)-0833, 2021).", "The isomer shift is against CaSnO₃ or SnO₂, from the density at the nucleus by a straight line that is fitted to the measured shifts of 27 sites. How well it ranks similar crystals hasn't been tested.", "Spin–orbit coupling is left out, which can move the gradients at and beside Sn. In our tests it moved some heavy elements' by next to nothing, and Bi's in Bi₂Se₃ by over half."], "values": {"sites": {"Sn": {"isomer_shift_mm_per_s": 1.36, "quadrupole_splitting_mm_per_s": -0.09, "Vzz_1e21_V_per_m2": 1.09, "asymmetry": 0, "Vzz_axis": "along c"}}}, "structure": {"cell": {"a": 3.679, "c": 10.972}, "sites": [["Nb", "1a", 0, 0, 0], ["Ni", "1c", 0.5, 0.5, 0], ["Ni", "2e", 0, 0.5, 0.5], ["Ni", "2h", 0.5, 0.5, 0.3305], ["Ni", "4i", 0, 0.5, 0.1601], ["Sn", "2g", 0, 0, 0.3329]], "relaxed_in": "r²SCAN", "starting_structure": "a calculated one, made by putting other elements into a structure from the Materials Project or the Crystallography Open Database and relaxing it with the learned potential PET-OMat"}, "ground_state": {"method": "r²SCAN", "program": "dft", "energy_above_hull_meV_per_atom": 1, "magnetic_order": "none"}, "notes_on_the_results": {"notes": ["By Löwdin's projections, Sn's valence shell holds 1.46 s and 3.10 p electrons, of which the p orbital along the axis of Vzz holds 1.04 electrons, and the two across it 1.03 each on average. These counts move charge from anions to cations, so they compare only between sites with like neighbours, and to about 0.03 electron. In our tests an imbalance of under 0.2 electron followed the gradient poorly. In a few test crystals an s electron was worth about +3.6 mm/s of shift, and a p electron −0.4."]}, "run_times": {"this_property": ["r²SCAN single point with electric field gradients (12 atoms, 1,152 k-points): 23 s on 16 vCPUs (AMD EPYC).", "r²SCAN single point with electric field gradients (12 atoms, 588 k-points): 44 s on 4 vCPUs (AMD EPYC).", "r²SCAN single point (12 atoms, 588 k-points): 59 s on 4 vCPUs (AMD EPYC).", "Together these used 13 vCPU-minutes."]}}